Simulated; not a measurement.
{"formula": "Rb2Ag2PuTe4", "space_group": "C2/m", "property": "effective masses", "method": {"name": "r²SCAN+rVV10 without spin–orbit coupling or phonons, as the bare bands' conductivity masses, averaged over each edge's carriers at 300 K", "program": "The DFT code and BoltzTraP2 26.3.1", "known_error": "We have no test on magnets or on bands as narrow as its electrons', whose masses depend strongly on the functional, and whose real carriers often hop as small polarons."}, "notes": ["A carrier's mass is the harmonic mean over directions.", "The distance to the next band is the least at one k-point, among the states within 0.1 eV of the edge.", "The masses are averaged over magnetic domains.", "The moments are held in their order, which a real crystal may have lost at 300 K. Another order, even of nearly the same energy, can halve or double a heavy mass.", "In reality an actinide's 5f bands are much changed by spin–orbit coupling and by correlation, which are left out, so the figures for any edge that is made of them are only a rough guide.", "The remaining notes are on the crystal's structure and ground state.", "A partly filled 5f shell has several states in r²SCAN, and a calculation can end in one that is up to 0.1 eV per atom above the lowest, with another gap and another ranking of the magnetic orders.", "The ground state's band edges weren't searched for again with spin–orbit coupling, so its gap with that may be too wide. The ground state's two gaps alone don't show whether spin–orbit coupling has inverted the bands.", "r²SCAN+rVV10 can choose the wrong magnetic order, or give one to a crystal that really has none."], "caution": "Some of these results are doubtful; see the notes after them.", "values": {"electron_mass_mₑ": 4.2, "electron_masses_by_direction_mₑ": {"at 4° from a": 2.1, "along b": 6.1, "at 4° from the normal to the ab plane": 14}, "electron_density_of_states_mass_mₑ": 5.6, "effective_density_of_conduction_states_at_300_K_per_cm3": 3.3e+20, "distance_to_the_next_conduction_band_of_its_spin_eV": 0.0, "hole_mass_mₑ": 1.1, "hole_masses_by_direction_mₑ": {"along b": 0.46, "along a": 2.4, "normal to the ab plane": 18}, "hole_density_of_states_mass_mₑ": 1.9, "effective_density_of_valence_states_at_300_K_per_cm3": 6.7e+19, "distance_to_the_next_valence_band_of_its_spin_eV": 0.13}, "structure": {"cell": {"a": 16.35, "b": 4.493, "c": 8.587, "beta": 109.59}, "sites": [["Rb", "4i", 0.133, 0, 0.5707], ["Ag", "4i", 0.3163, 0, 0.0151], ["Pu", "2a", 0, 0, 0], ["Te", "4i", 0.1956, 0, 0.1942], ["Te", "4i", 0.4868, 0, 0.2389]], "relaxed_in": "r²SCAN+rVV10", "starting_structure": "a calculated one from the Alexandria database"}, "ground_state": {"method": "r²SCAN+rVV10", "program": "dft", "energy_above_hull_meV_per_atom": 0, "magnetic_order": "antiferromagnetic"}, "notes_on_the_results": {"notes": ["HSE06 leaves no gap, so the real crystal may be a semimetal without these band edges.", "The magnetic cell is twice as large as the crystal's primitive cell. That folds the bands, so the next band can be the same one, brought from another wavevector.", "The remaining notes are on the crystal's structure and ground state.", "The ground state's moments on plutonium are the spins alone, without the orbital moments that spin–orbit coupling brings. The real moments on plutonium, and their order, may be quite different, or they may vanish.", "In r²SCAN+rVV10, a gap as narrow as this crystal's is often half the real one, or less."]}, "run_times": {"this_property": ["r²SCAN+rVV10 single point with band energies, 5 runs (18 atoms, 80 k-points, spin-polarised): from 3.2 min (bands at 61 k-points) to 8.6 min (bands at 277 k-points) on 16 vCPUs, summing to 30 min.", "BoltzTraP2, band interpolation and Boltzmann transport (18 atoms, 12 bands, 573 irreducible k-points): 15 s on 4 vCPUs (AMD EPYC).", "Together these used 8.1 vCPU-hours."]}}